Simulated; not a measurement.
{"formula": "RbC8", "space_group": "Fddd", "property": "Bader charges", "method": {"name": "r²SCAN, with Bader's analysis of the density", "program": "our DFT code", "known_error": "In our tests on over 100 crystals, our DFT code's and VASP's mean charges of an element differed by 0.01 e in the median, and by about 0.3 e at most, in perchlorates, where our DFT code's match a calculation with all the electrons."}, "notes": ["A Bader charge is not an oxidation state: in a salt it's usually smaller, and in an alloy it also counts how the atoms share the space.", "Our own script averages the atoms' charges, and gives any maximum of the density on a bond between two like atoms of a non-metal or metalloid to those atoms.", "Electrons between the atoms, as in an electride, count as an atom's unless the density has a maximum there."], "structure": {"origin_choice": 2, "cell": {"a": 4.949, "b": 8.572, "c": 22.651}, "sites": [["Rb", "8a", 0.125, 0.125, 0.125], ["C", "32h", 0.1249, 0.2917, 0.5012], ["C", "32h", 0.125, 0.2916, 1]], "relaxed_in": "r²SCAN", "starting_structure": "a calculated one from the Materials Project"}, "values": {"mean_charges_e": {"Rb": 0.79, "C": -0.1}, "mean_basin_volumes_Å3": {"Rb": 35.2, "C": 10.6}}, "ground_state": {"method": "r²SCAN", "program": "our DFT code", "energy_above_hull_meV_per_atom": 0, "magnetic_order": "none"}, "notes_on_the_results": {"notes": ["The remaining notes are on the crystal's structure and ground state.", "An estimate puts this formula's other structure higher. It rests on a stored DFT result in VASP's r²SCAN, shifted by a fit to the scale of our DFT code's r²SCAN. Only the shift depends on a structure that a learned potential relaxed."]}, "run_times": {"this_property": ["Our DFT code, r²SCAN single point with Bader charges (18 atoms, 400 k-points): 9 s on 16 vCPUs (AMD EPYC)."]}}